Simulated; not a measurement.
{"formula": "PtAlSi", "space_group": "F-43m", "property": "surface energy and work function", "of": {"face": "(1 1 0)", "termination": "half a plane of PtAlSi, with PtAlSi at 2.05 Å beneath it as cut"}, "method": {"name": "r²SCAN on a slab", "program": "dft", "known_error": "In our r²SCAN tests, work functions were 0.2 eV too low on average and up to 0.7 (37 faces of 16 crystals), and five elements' mean surface energies within 21% of measurement; compounds' are untested."}, "notes": ["The surface stress is rough: in our test on one face of a metal, it went from 0.8 to 1.9 N/m with the mesh and the thickness.", "The cut leaves half of one plane on each side, and a face that ends in a whole plane can have very different values.", "The slab is bare and stoichiometric. A learned potential (PET-OMat) chose its cut and starting positions, from which r²SCAN relaxed it. A reconstruction may have been missed, and no other thickness was tried.", "The values leave out spin–orbit coupling."], "values": {"surface_energy_J_per_m2": 1.52, "work_function_eV": 4.71, "tensile_surface_stress_averaged_over_directions_N_per_m": 0.4, "outer_atoms_move_out_from_slab_middle_A": {"Pt": -0.21, "Al": -0.29, "Si": -0.2}}, "structure": {"cell": {"a": 5.799}, "sites": [["Pt", "4a", 0, 0, 0], ["Al", "4c", 0.25, 0.25, 0.25], ["Si", "4d", 0.75, 0.75, 0.75]], "relaxed_in": "r²SCAN", "starting_structure": "a calculated one from the Alexandria database", "slab": {"atoms": 48, "thickness_A": 16.4, "surface_cell": {"a": 4.1, "b": 11.6, "gamma": 90.0}}}, "ground_state": {"method": "r²SCAN", "program": "dft", "energy_above_hull_meV_per_atom": 0, "magnetic_order": "none"}, "notes_on_the_results": {"notes": ["The cut breaks 8.4 Pt–Al (2.51 Å) and 8.4 Pt–Si (2.51 Å) bonds per nm², besides 21.0 Al–Si (2.90 Å) contacts, for the two new faces together.", "Another cut of this face gives 1.53 J/m²."]}, "run_times": {"this_property": ["The learned potential PET-OMat, first guess at the structure, which DFT may not use (3 atoms): 13 s on 4 vCPUs (AMD EPYC).", "The learned potential PET-OMat, screening and relaxations of candidate slabs, 3 runs (at most 112 atoms): from 31 s (1 face) to 94 s (7 faces) on 16 vCPUs (AMD EPYC), summing to 2.6 min.", "r²SCAN relaxation in a fixed cell (15 atoms, 81 k-points, cell with vacuum, 5 steps): 31 s on 4 vCPUs (Intel Xeon).", "r²SCAN relaxation in a fixed cell (24 atoms, 63 k-points, cell with vacuum, 4 steps): 4 s on one H100 GPU.", "r²SCAN relaxation in a fixed cell, 3 runs (cell with vacuum): from 17 s (15 atoms, 81 k-points, 5 steps) to 52 s (48 atoms, 36 k-points, 6 steps) on 16 vCPUs, summing to 1.9 min.", "r²SCAN single point, 6 runs: from 33 s (3 atoms, 4,508 k-points) to 2.8 min (24 atoms, 140 k-points, cell with vacuum) on 4 vCPUs, summing to 6.7 min.", "r²SCAN single point, 4 runs: from 22 s (15 atoms, 196 k-points, cell with vacuum) to 55 s (30 atoms, 100 k-points, cell with vacuum) on 16 vCPUs, summing to 2.7 min.", "Together these used 2.4 vCPU-hours and 4 s of an H100.", "These runs were for 5 cuts of its faces together."]}}